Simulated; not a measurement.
{"formula": "La2AgBiS5", "space_group": "Pnma", "property": "surface energy and band edges", "of": {"face": "(0 0 1)", "termination": "Ag, with S at 0.42 Å beneath it as cut"}, "method": {"name": "r²SCAN on a slab, with HSE06 for the band edges that are marked so", "program": "dft", "known_error": "In our tests on ten faces, ionisation energies were on average 0.4 eV off in HSE06 and 0.8 in r²SCAN, and up to 1.1 and 1.7 too low (MgO), and seven faces' affinities 0.3 and 0.4 eV off on average, and up to 0.9 and 1.2; the surface energy is untested."}, "notes": ["The cut breaks 8.2 Ag–S (2.48 to 2.83 Å) and 8.2 La–S (2.99 Å) bonds per nm², for the two new faces together.", "The slab is bare and stoichiometric. A learned potential (PET-OMat) chose its cut and starting positions, from which r²SCAN relaxed it, with its middle held. A reconstruction may have been missed.", "The remaining notes are on the crystal's structure and ground state.", "r²SCAN puts Cu's and Ag's filled d levels too high, so such a compound's gap is typically 0.6 to 1.1 eV too narrow, and can close.", "With spin–orbit coupling a gap in r²SCAN is usually too narrow, so it needn't be nearer the real one than the gap without."], "caution": "Some of these results are doubtful; see the notes after them.", "structure": {"cell": {"a": 12.074, "b": 4.033, "c": 17.684}, "sites": [["Ag", "4c", 0.1057, 0.25, 0.0061], ["La", "4c", 0.1217, 0.25, 0.405], ["La", "4c", 0.4583, 0.25, 0.3182], ["Bi", "4c", 0.2022, 0.25, 0.6375], ["S", "4c", 0.2, 0.25, 0.8817], ["S", "4c", 0.2416, 0.25, 0.2318], ["S", "4c", 0.3903, 0.25, 0.0299], ["S", "4c", 0.4214, 0.25, 0.5928], ["S", "4c", 0.49, 0.25, 0.8021]], "relaxed_in": "r²SCAN", "starting_structure": "a guess, made by putting other elements into another crystal's structure, and relaxing or resizing it with learned potentials", "slab": {"atoms": 72, "thickness_A": 35.4, "surface_cell": {"a": 4.03, "b": 12.07, "gamma": 90.0}}}, "values": {"surface_energy_J_per_m2": 0.6, "ionisation_energy_eV": 5.23, "electron_affinity_eV": 3.7, "ionisation_energy_hse06_eV": 5.48, "electron_affinity_hse06_eV": 3.57, "gap_at_face_eV": 1.54, "tensile_surface_stress_averaged_over_directions_N_per_m": 0.5, "outer_atoms_move_out_from_slab_middle_A": {"Ag": -0.41}}, "ground_state": {"method": "r²SCAN", "program": "dft", "energy_above_hull_meV_per_atom": 0, "magnetic_order": "none"}, "notes_on_the_results": {"notes": ["Relaxing forms new Ag–S bonds of 2.59 Å in place of severed ones.", "It moves Ag atoms by up to 1.2 Å, so the values are of a face that has rearranged, and may no longer end as it was cut.", "The values leave out spin–orbit coupling, which takes the crystal's gap from 1.54 to 1.36 eV, and can move both band edges.", "The remaining notes are on the crystal's structure and ground state.", "The ground state's band edges weren't searched for again with spin–orbit coupling, so its gap with that may be too wide."]}, "run_times": {"this_property": ["The learned potential PET-OMat, first guess at the structure, which DFT may not use (36 atoms): 8 s on 4 vCPUs (AMD EPYC).", "The learned potential PET-OMat, screening and relaxations of candidate slabs, 5 runs: from 1.7 min (at most 128 atoms, 1 face) to 6.0 min (at most 128 atoms, 12 faces) on 16 vCPUs (AMD EPYC), summing to 16 min.", "r²SCAN relaxation in a fixed cell, 7 runs (cell with vacuum): from 13 s (36 atoms, 8 k-points, 5 steps) to 1.7 min (72 atoms, 4 k-points, 6 steps) on 16 vCPUs, summing to 6.2 min.", "r²SCAN single point, 8 runs (cell with vacuum): from 7 s (36 atoms, 10 k-points) to 42 s (72 atoms, 5 k-points) on 16 vCPUs, summing to 3.8 min.", "r²SCAN single point, 4 runs (36 atoms): from 24 s (3 k-points, cell with vacuum) to 73 s (20 k-points) on 4 vCPUs (Intel Xeon), summing to 3.1 min.", "r²SCAN single point with band energies, 3 runs (cell with vacuum): from 1.8 min (72 atoms, 10 k-points, bands at 21 k-points) to 3.1 min (108 atoms, 5 k-points, bands at 15 k-points) on 16 vCPUs, summing to 7.1 min.", "r²SCAN single point with band energies, 2 runs (36 atoms, bands at 1 k-point): 39 s (10 k-points) and 46 s (12 k-points) on 4 vCPUs (Intel Xeon).", "HSE06 single point with band energies (36 atoms, 10 k-points, bands at 2 k-points): 58 s on 32 vCPUs (Intel Xeon).", "HSE06 single point, 2 runs (3 k-points, cell with vacuum): 62 s (36 atoms) and 76 s (72 atoms) on 16 vCPUs.", "Together these used 10 vCPU-hours.", "These runs were for 4 cuts of its faces together."]}}